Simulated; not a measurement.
{"molecule": "Mo(CO)5(PMe3)", "what": "The cross section and rate for the ionisation of pentacarbonyl(trimethylphosphine)molybdenum by electrons, with its polarisability, in the gas", "formula": "C8H9MoO5P", "ligands": {"CO": "carbonyl", "PMe3": "trimethylphosphine"}, "about": "Each species is calculated as one molecule in vacuum, in its lowest form found. Molecules are chosen to fill series, and some have never been made.", "series": ["The ions of Mo(CO)5L (L neutral), in the gas", "The ions of Mo(CO)ₙ(PMe3), in the gas"], "method": {"structure": "The lowest form found of the neutral, a singlet, from starts that the learned potential OrbMol-v2 proposed. It was relaxed in ωB97X-D3(BJ), in PySCF.", "cross_section": "The binary-encounter-Bethe (BEB) model of Kim and Rudd (Phys. Rev. A 50, 3954), a formula with no fitted constant, on the binding and kinetic energies of Hartree–Fock orbitals from PySCF 2.15.1. Those are in def2-TZVP. The level with the largest share (100%) of the orbital that ωB97X-D3(BJ)'s ion lacks is moved to ωB97M-V's vertical ionisation energy, as is any that lies above that, and the others keep Hartree–Fock's energies, which are often too deep. The rates depend strongly on those levels, so they're rougher than the peak. It's the total over all the ions that a collision gives, but leaves out excitation followed by autoionisation. Orbitals of like energies are listed together. Atoms beyond Ne have that basis uncontracted, and SBKJC core potentials, after Huo and Kim (Chem. Phys. Lett. 319, 576). Ionisation from those cores is left out.", "on_G₀W₀'s_levels": "The same sum, on ωB97X-D3(BJ)'s orbitals in that basis, with their binding energies from PySCF's G₀W₀ (density-fitted, by analytic continuation), and with no level moved. Each estimates a band of the photoelectron spectrum, without spin–orbit coupling, though beyond about 20 eV a real band often breaks up into satellites. Levels that DFT puts deeper than 40 eV only keep DFT's energies, and are marked so. A level's make-up is Löwdin's, in the free atoms' orbitals.", "dipole_and_polarisability": "ωB97M-V without its VV10 term, in PySCF, with all electrons in x2c-TZVPPall and diffuse functions. The polarisability is the electronic part alone, from the dipole in small static fields."}, "checks_against_measurements": ["On 1 measured peak cross section of a transition metal's compound, BEB on Hartree–Fock's levels is off by 0.30 Å² (2.0%), but that is too few to judge. BEB on G₀W₀'s levels is off by 9.7%.", "The rates, and the cross sections away from the peak, aren't checked.", "On 23 measured first photoelectron bands of transition metals' compounds (mostly closed shells), G₀W₀ is off by a mean of 0.25 eV (2.6%) and at most 0.7 eV, which passes the limit of 5% that was set beforehand. Their deeper levels aren't checked.", "On 16 measured polarisabilities (of hydrides, halides, three metallocenes and OsO4), ωB97M-V is off by a mean of 0.31 Å³ (3.6%), which passes the limit of 6% that was set beforehand, as do its trends. It had no case like this one, so this counts as unchecked."], "vertical_ionisation_energy_eV": {"ωB97M-V": 7.5, "PBE0-D3(BJ)": 7.75, "r²SCAN-D4": 7.85, "B2GP-PLYP-D3(BJ)": 7.88}, "Hartree–Fock_orbitals_[binding_eV,kinetic_eV,electrons]": [[8.2, 43.2, 4, "moved to the ionisation energy"], [8.4, 43.5, 2], [11.0, 26.8, 2], [13.4, 29.2, 4], [15.3, 29.5, 2], [15.5, 42.6, 4], [15.9, 35.6, 4], [16.3, 48.0, 2], [16.5, 32.0, 4], [16.8, 51.4, 6], [16.9, 36.2, 2], [17.3, 49.3, 12], [17.5, 41.7, 2], [17.5, 48.8, 2], [18.6, 46.4, 2], [20.5, 25.7, 2], [21.5, 69.7, 8], [22.3, 58.7, 2], [26.2, 33.5, 4], [28.8, 24.7, 2], [40.6, 77.3, 10], [49.5, 49.0, 6], [80.6, 32.6, 2], [308.1, 436.1, 16], [561.7, 794.4, 10]], "BEB_cross_section_Å²": {"8 eV": 0.208, "10 eV": 1.36, "12 eV": 2.58, "15 eV": 4.47, "20 eV": 9.4, "30 eV": 18.7, "50 eV": 27.1, "70 eV": 29.5, "100 eV": 29.4, "200 eV": 24.2, "500 eV": 14.7, "1000 eV": 9.01}, "its_peak": {"eV": 82, "Å²": 29.8}, "BEB_rate_coefficient_for_Maxwellian_electrons_m³_per_s": {"kT = 2 eV": {"value": 1.4e-15, "with_the_methods'_highest_and_lowest_ionisation_energies": [1.2e-15, 1.4e-15]}, "kT = 3 eV": {"value": 7.9e-15, "with_the_methods'_highest_and_lowest_ionisation_energies": [7e-15, 7.9e-15]}, "kT = 5 eV": {"value": 4e-14, "with_the_methods'_highest_and_lowest_ionisation_energies": [3.8e-14, 4e-14]}, "kT = 10 eV": {"value": 1.9e-13, "with_the_methods'_highest_and_lowest_ionisation_energies": [1.9e-13, 1.9e-13]}}, "on_G₀W₀'s_levels": {"G₀W₀_levels_[binding_eV,kinetic_eV,electrons,make-up]": [[7.5, 45.9, 4, "65% Mo 4d"], [7.8, 46.8, 2, "62% Mo 4d, 24% O 2p"], [10.1, 28.6, 2, "48% P 3p"], [12.5, 30.1, 4, "59% C 2p"], [13.3, 50.5, 4, "38% C 2s, 30% C 2p"], [14.1, 50.1, 2, "25% O 2p, 25% C 2p"], [14.3, 28.9, 2, "58% C 2p, 38% H 1s"], [14.6, 31.2, 4, "55% C 2p, 31% H 1s"], [15.0, 50.7, 8, "52% O 2p, 30% C 2p"], [15.1, 42.5, 4, "39% C 2p, 37% O 2p"], [15.3, 37.7, 2, "45% C 2p, 30% O 2p"], [15.4, 49.5, 8, "57% O 2p, 33% C 2p"], [15.6, 44.3, 6, "45% O 2p, 37% C 2p"], [16.0, 43.4, 2, "33% C 2p, 32% O 2p"], [18.2, 69.6, 6, "55% O 2p, 20% O 2s"], [18.3, 32.9, 2, "31% C 2p, 21% P 3s"], [18.4, 68.4, 2, "50% O 2p"], [18.8, 51.1, 2, "26% C 2s, 25% O 2p"], [23.0, 34.4, 4, "52% C 2s, 36% H 1s"], [24.9, 24.2, 2, "41% C 2s, 24% P 3s"], [34.1, 78.5, 10, "58% O 2s"], [44.1, 49.2, 6, "96% Mo 4p", "DFT's"], [71.1, 32.9, 2, "93% Mo 4s", "DFT's"], [281.7, 435.4, 16, "99% C 1s", "DFT's"], [524.9, 793.7, 10, "100% O 1s", "DFT's"]], "BEB_cross_section_Å²": {"8 eV": 0.233, "10 eV": 1.45, "12 eV": 2.82, "15 eV": 5.26, "20 eV": 12.4, "30 eV": 23.2, "50 eV": 32.3, "70 eV": 34.6, "100 eV": 34.2, "200 eV": 27.8, "500 eV": 16.7, "1000 eV": 10.2}, "its_peak": {"eV": 79, "Å²": 34.8}, "BEB_rate_coefficient_for_Maxwellian_electrons_m³_per_s": {"kT = 2 eV": 1.7e-15, "kT = 3 eV": 9.4e-15, "kT = 5 eV": 5e-14, "kT = 10 eV": 2.4e-13}, "agreement": "Its first level, at 7.51 eV, is within 1% of ωB97M-V's vertical ionisation energy without its spin–orbit shift. Its peak is 17% above that on Hartree–Fock's levels, and its rate at kT = 3 eV is 20% above theirs."}, "in_ωB97M-V": {"dipole_moment_D": 5.13, "mean_polarisability_Å³": 27.7}, "atoms_in_ωB97X-D3(BJ)_Å": "Mo 0.000 0.000 0.000; C -0.051 1.183 1.665; O -0.097 1.847 2.597; C -0.003 -1.191 -1.662; O -0.019 -1.858 -2.592; C 2.014 -0.139 0.127; O 3.156 -0.213 0.197; C 0.133 1.656 -1.186; O 0.169 2.587 -1.852; C -0.235 -1.655 1.180; O -0.389 -2.580 1.836; C -3.454 -0.876 0.860; P -2.444 0.231 -0.175; C -3.150 -0.032 -1.833; C -3.101 1.874 0.261; H -3.233 -1.921 0.598; H -4.530 -0.687 0.725; H -3.188 -0.727 1.916; H -2.677 0.664 -2.542; H -2.931 -1.057 -2.166; H -4.239 0.127 -1.841; H -2.842 2.106 1.304; H -4.195 1.917 0.141; H -2.636 2.634 -0.383", "run_times": ["ωB97X-D3(BJ) relaxations of a neutral species, with its vibrations, and its single points in four functionals and with spin–orbit coupling, and its ions at that structure, its Hartree–Fock orbitals and its dipole in small fields, in PySCF (24 atoms): 2,314 s on 16 vCPUs (AMD EPYC).", "ωB97X-D3(BJ) single points of a neutral and its cation, with the neutral's Hartree–Fock orbitals and G0W0 levels, in PySCF (24 atoms): 808 s on 32 vCPUs (Intel Xeon)."]}